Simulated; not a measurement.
{"formula": "Sc6VO12", "space_group": "R-3", "property": "phonon spectrum", "method": {"name": "harmonic phonons by finite displacements in r²SCAN", "program": "Our DFT code for the forces and phonopy 4.13 for the interpolation, with our own scripts for the force constants and sums", "known_error": "In our tests of r²SCAN, 11 of 136 crystals with a measured structure had an imaginary mode, and in 7 crystals whose lowest mode was at 20i to 73i cm⁻¹, VASP's lay within 9 cm⁻¹ of it."}, "notes": ["The force constants are from frozen waves at 4 distinct wavevectors, on a superlattice that is at least 12 Å across.", "The electrons are smeared by 0.15 eV, which weakens any anomaly that comes from the Fermi surface.", "The zone's boundary is listed only where a wave doubles the cell.", "The k-points can move a metal's low modes far: in our tests a denser mesh raised one by half in one metal, and made a large imaginary one real in another.", "The spectrum is that of this magnetic state, and weak moments that the real metal lacks could hide an instability.", "The dispersion's lines are in the reciprocal axes of the conventional cell, and run from Γ up to the wave that doubles the primitive cell. A point with * is interpolated, which is least sure for the lowest branches, and can make a real mode imaginary.", "A negative frequency is an imaginary one.", "Wavevectors q are in the reciprocal axes of the conventional cell. After ≡ comes the shortest equivalent one.", "The remaining notes are on the crystal's structure and ground state.", "Without a U, r²SCAN can turn an insulating oxide or halide with moments into a metal.", "r²SCAN can give a metal moments that are too large, or that the real one lacks, and can choose the wrong order."], "caution": "Some of these results are doubtful; see the notes after them.", "values": {"has_imaginary_modes": true, "most_imaginary_frequency_cm-1": -288, "most_imaginary_at": "q = (0, 0, 3/2) ≡ (0, 1, 1/2)", "highest_frequency_cm-1": 720, "optical_frequencies_at_gamma_cm-1": [-83, -83, 125, 126, 138, 138, 141, 141, 165, 201, 210, 210, 234, 234, 252, 252, 257, 263, 282, 284, 290, 290, 305, 305, 317, 317, 332, 357, 367, 367, 368, 368, 386, 408, 408, 416, 435, 444, 444, 453, 453, 486, 499, 499, 505, 532, 532, 568, 582, 592, 592, 659, 659, 720], "frequencies_at_zone_boundary_cm-1": {"q = (0, 0, 3/2) ≡ (0, 1, 1/2)": [-288, -288, -165, 91, 95, 95, 112, 159, 159, 184, 184, 201, 201, 205, 205, 220, 228, 228, 228, 230, 230, 253, 273, 292, 304, 304, 304, 304, 323, 323, 342, 343, 370, 374, 374, 398, 406, 420, 420, 429, 445, 445, 454, 454, 494, 502, 502, 506, 540, 540, 561, 591, 591, 600, 646, 646, 680], "q = (0, 1/2, 1) ≡ (1/2, 1/2, 0)": [-285, -227, -36, 43, 108, 112, 124, 126, 155, 161, 163, 188, 203, 212, 220, 228, 230, 236, 241, 257, 260, 263, 276, 281, 305, 308, 310, 324, 329, 331, 342, 342, 346, 363, 371, 386, 407, 415, 417, 428, 445, 449, 467, 468, 479, 494, 501, 520, 529, 529, 552, 558, 576, 615, 649, 658, 701], "q = (1/2, 0, 1/2)": [-262, -70, 42, 97, 100, 109, 123, 132, 137, 142, 160, 169, 185, 202, 219, 225, 233, 242, 248, 266, 270, 281, 286, 291, 302, 304, 312, 321, 324, 331, 339, 345, 346, 350, 372, 402, 404, 412, 425, 429, 431, 434, 467, 478, 482, 488, 502, 513, 517, 535, 538, 542, 580, 636, 638, 667, 714]}, "dispersion_cm-1": {"(ζ, 0, 0)": {"ζ = 0": [-83, -83, 0, 0, 0, 125, 126, 138, 138, 141, 141, 165, 201, 210, 210, 234, 234, 252, 252, 257, 263, 282, 284, 290, 290, 305, 305, 317, 317, 332, 357, 367, 367, 368, 368, 386, 408, 408, 416, 435, 444, 444, 453, 453, 486, 499, 499, 505, 532, 532, 568, 582, 592, 592, 659, 659, 720], "ζ = 3/4*": [-265, -194, -153, 73, 101, 104, 123, 140, 149, 165, 175, 186, 197, 211, 216, 224, 233, 241, 245, 249, 251, 265, 272, 275, 301, 301, 315, 322, 328, 331, 341, 345, 352, 363, 369, 386, 408, 416, 424, 432, 437, 444, 464, 475, 485, 492, 501, 513, 526, 532, 544, 566, 582, 614, 648, 660, 701], "ζ = 3/2": [-285, -227, -36, 43, 108, 112, 124, 126, 155, 161, 163, 188, 203, 212, 220, 228, 230, 236, 241, 257, 260, 263, 276, 281, 305, 308, 310, 324, 329, 331, 342, 342, 346, 363, 371, 386, 407, 415, 417, 428, 445, 449, 467, 468, 479, 494, 501, 520, 529, 529, 552, 558, 576, 615, 649, 658, 701]}, "(ζ, ζ, 0)": {"ζ = 0": [-83, -83, 0, 0, 0, 125, 126, 138, 138, 141, 141, 165, 201, 210, 210, 234, 234, 252, 252, 257, 263, 282, 284, 290, 290, 305, 305, 317, 317, 332, 357, 367, 367, 368, 368, 386, 408, 408, 416, 435, 444, 444, 453, 453, 486, 499, 499, 505, 532, 532, 568, 582, 592, 592, 659, 659, 720], "ζ = 1/3*": [-248, -195, -31, 49, 97, 107, 120, 128, 154, 160, 163, 187, 202, 211, 215, 222, 228, 237, 248, 255, 259, 267, 270, 290, 296, 305, 308, 320, 326, 336, 344, 348, 357, 364, 381, 392, 400, 408, 421, 426, 439, 445, 463, 478, 488, 492, 500, 509, 523, 532, 543, 566, 576, 630, 641, 661, 707], "ζ = 1/2": [-285, -227, -36, 43, 108, 112, 124, 126, 155, 161, 163, 188, 203, 212, 220, 228, 230, 236, 241, 257, 260, 263, 276, 281, 305, 308, 310, 324, 329, 331, 342, 342, 346, 363, 371, 386, 407, 415, 417, 428, 445, 449, 467, 468, 479, 494, 501, 520, 529, 529, 552, 558, 576, 615, 649, 658, 701]}, "(0, 0, ζ)": {"ζ = 0": [-83, -83, 0, 0, 0, 125, 126, 138, 138, 141, 141, 165, 201, 210, 210, 234, 234, 252, 252, 257, 263, 282, 284, 290, 290, 305, 305, 317, 317, 332, 357, 367, 367, 368, 368, 386, 408, 408, 416, 435, 444, 444, 453, 453, 486, 499, 499, 505, 532, 532, 568, 582, 592, 592, 659, 659, 720], "ζ = 3/4*": [-195, -195, -147, 96, 96, 104, 138, 138, 138, 156, 156, 183, 183, 215, 226, 226, 227, 237, 254, 254, 263, 264, 264, 285, 300, 300, 321, 333, 333, 337, 337, 344, 349, 349, 359, 387, 411, 417, 417, 430, 431, 431, 475, 475, 484, 492, 500, 500, 532, 532, 548, 572, 572, 589, 660, 660, 710], "ζ = 3/2": [-288, -288, -165, 91, 95, 95, 112, 159, 159, 184, 184, 201, 201, 205, 205, 220, 228, 228, 228, 230, 230, 253, 273, 292, 304, 304, 304, 304, 323, 323, 342, 343, 370, 374, 374, 398, 406, 420, 420, 429, 445, 445, 454, 454, 494, 502, 502, 506, 540, 540, 561, 591, 591, 600, 646, 646, 680]}}, "density_of_states": {"bin_width_cm-1": 40, "percent_of_modes": [0, 2, 4, 6, 5, 9, 9, 8, 10, 6, 8, 5, 7, 6, 3, 2, 3, 2], "percent_imaginary": 5.0}, "mean_frequency_cm-1": null, "zero_point_energy_meV_per_atom": null, "vibrational_entropy_J_per_K_mol_atoms": null, "isochoric_heat_capacity_J_per_K_mol_atoms": null}, "structure": {"cell": {"a": 9.141, "c": 8.687}, "sites": [["Sc", "18f", 0.04, 0.2554, 0.6435], ["V", "3a", 0, 0, 0], ["O", "18f", 0.0281, 0.2186, 0.3966], ["O", "18f", 0.0325, 0.1872, 0.8836]], "relaxed_in": "r²SCAN", "starting_structure": "a calculated one from the Alexandria database"}, "ground_state": {"method": "r²SCAN", "program": "our DFT code", "energy_above_hull_meV_per_atom": 100, "magnetic_order": "ferromagnetic"}, "notes_on_the_results": {"notes": ["The imaginary modes weren't calculated again with more k-points, although too few can make one where the bands are steep.", "There are imaginary modes at 4 of the 4 wavevectors that were calculated. The lowest calculated mode is 288i cm⁻¹ at q = (0, 0, 3/2) ≡ (0, 1, 1/2). It has 76% of its kinetic energy on V and 24% on O, and moves the atoms mostly perpendicular to c. V moves furthest. So in r²SCAN the crystal would distort at 0 K, but that functional can invent such a mode in a magnetic metal. In our test it gave a stable ferromagnet (hcp Co) a mode of about 250i cm⁻¹ in two codes, where PBEsol has a real one at 266 cm⁻¹.", "The sums over the modes don't count as values, since they need every mode to be real. With every imaginary mode, which is 5.0% of all, taken as a real one of the same size, the sums over the zone give a mean frequency of 342 cm⁻¹, a zero-point energy of 63.6 meV per atom, and at 298 K an entropy of 18.9 and a heat capacity of 19.6 J/(K·mol of atoms). The lowest gap in the spectrum runs from 667 to 680 cm⁻¹.", "It's calculated as a metal, without LO–TO splitting, so if the real crystal has a gap, the top of each band of modes may be too low.", "The forces are those of its calculated ferromagnetic order at 0 K.", "The remaining notes are on the crystal's structure and ground state.", "The ground state's Fermi level lies about 0.2 eV below a gap of about 2.1 eV, with 1 hole between them for every 19 atoms."]}, "run_times": {"this_property": ["Our DFT code, r²SCAN single point, 92 runs (spin-polarised): from 23 s (19 atoms, 6×6×6 k-mesh) to 3.0 min (38 atoms, 108 k-points) on 16 vCPUs (AMD EPYC), summing to 2.6 h.", "phonopy, phonon spectrum and thermal properties from given force constants (19 atoms): 2 s on 4 vCPUs (AMD EPYC).", "phonopy, phonon density of states from given force constants (19 atoms): 2 s on 4 vCPUs (AMD EPYC).", "phonopy, phonon dispersion from given force constants (19 atoms): 2 s on 4 vCPUs (AMD EPYC).", "Together these used 42 vCPU-hours."]}}